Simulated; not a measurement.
{"formula": "ZrNbO4F", "space_group": "P222_1", "property": "second-order optical susceptibility", "method": {"name": "r²SCAN perturbation theory to third order, for the electrons at low frequency with the ions held", "program": "The DFT code, with our own scripts for the figures over directions", "known_error": "In our tests on 17 crystals with gaps over 1.5 eV in r²SCAN, a main entry was typically 15% from the one measured with infrared light and at worst 3 times it, in NaNO₂, and small entries were far rougher."}, "notes": ["The response has local fields but no excitons, and keeps r²SCAN's own gap, which is about 3.6 eV on its k-mesh, though a mesh can miss the band edges.", "d is half of χ⁽²⁾, in Voigt's notation with x, y and z along a, b and c. Symmetry, and Kleinman's at low frequency, gives the entries that aren't listed, and all change sign in the inverted crystal.", "A powder's d is Kurtz and Perry's root mean square over orientations, which ignores phase matching. The largest d is a size, without its sign.", "Miller's ratio is the powder's d over the cube of the mean linear susceptibility.", "The remaining notes are on the crystal's structure and ground state.", "In a wide-gap oxide of Ti, V, Nb, Ta, Mo or W, the gap in r²SCAN is typically 0 to 15% below the measured edge of absorption, by our tests."], "structure": {"cell": {"a": 4.147, "b": 6.215, "c": 7.241}, "sites": [["Zr", "2c", 0, 0.4548, 0.25], ["Nb", "2a", 0.9051, 0, 0], ["O", "2a", 0.4809, 0, 0], ["O", "2c", 0, 0.1103, 0.25], ["O", "4e", 0.0151, 0.3097, 0.5554], ["F", "2d", 0.5, 0.4361, 0.25]], "relaxed_in": "r²SCAN", "starting_structure": "a calculated one, made by putting other elements into a structure from the Materials Project or the Crystallography Open Database and relaxing it with the learned potential PET-OMat"}, "values": {"powder_d_pm_per_V": 1.08, "largest_d_with_pump_and_harmonic_polarised_alike_pm_per_V": 1.48, "light_polarised_for_that_d": "at θ = 55° from z and φ = 45° from x", "d_pm_per_V": {"d14": 1.28}, "refractive_indices_for_light_polarised": {"along a": 1.911, "along b": 2.199, "along c": 2.079}, "miller_ratio_pm_per_V": 0.031}, "ground_state": {"method": "r²SCAN", "program": "dft", "energy_above_hull_meV_per_atom": 37, "magnetic_order": "none"}, "run_times": {"this_property": ["r²SCAN DFPT Raman tensors and χ⁽²⁾ with their ground state (14 atoms, 36 k-points, 96-point k-mesh for the density and further k-points of its own for the field's response): 52 s on 16 vCPUs (AMD EPYC)."]}}